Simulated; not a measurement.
{"material": "amorphous Ti₀.₉La₀.₁O₁.₉₅ on GaN", "family": "amorphous insulators on GaN and silicon carbide", "design": {"channel": "GaN", "host": "Ti", "guest": "La", "share": 0.1, "nitrogen": 0}, "what": "one periodic stack of amorphous Ti₀.₉La₀.₁O₁.₉₅ and GaN(0001), with two interfaces", "formula": "Ga120La4Ti33H18N120O81", "method": "Quenched from the melt with the learned potential PET-MAD, and partly relaxed in r²SCAN with the channel's inner planes held. The barriers use this stack's line-up, HSE06 edges for the channel, and dielectric-dependent PBE0 edges for the vibrating glass. The channel is two mirrored halves, whose backs are capped with hydrogen and face each other across a gap.", "check_against_measurements": {"summary": "Barriers for holes were compared with 18 photoemission values from three groups, mostly of simple oxides on GaN. A change of insulator within one group's values was 0.63 eV off, against 1.03 eV for predicting no change, but among the metal oxides alone it was hardly better than predicting no change. Barriers for electrons failed the same check (1.6 eV off, no better than no change), and oxynitrides, the interface's own dipole and the other properties are unchecked.", "properties": {"barrier for holes": {"bar": "missed, with an error in a change of 0.63 eV, where 0.5 was allowed and predicting no change gives 1.03", "least_change_taken_as_resolved": "0.65 eV"}}, "failed": {"barrier for electrons": "an error in a change of 1.63 eV, against a bar of 0.50 and 1.60 for predicting no change"}}, "known_limit": "Against 12 measured cases on GaN and SiC, ten of this method's conduction edges were within about 0.8 eV, as often high as low. MgO's was about 3 eV too low, and that of an oxide of Al and Ti 1.5 eV too high. So a change in the barrier for electrons between insulators was no better than predicting none.", "caveats": ["By our own rule, a cell is partly crystallised if its cations' strongest Bragg peak is over half a perfect crystal's. Glassy ones have 0.15 to 0.4 of it, and some lie between.", "The hybrid's gaps of these glasses can miss those of real films by about 2 eV either way. Silica's is 9.9 eV against a measured 8.9 (Afanas'ev and Stesmans, 2000), and MgO's barriers on GaN are 2.3 eV for holes and 0.1 for electrons, against a measured 1.2 and 2.8 (Supardan and colleagues, 2019)."], "against_photoemission": "This very pair wasn't compared. In the check's TiO₂ on GaN, the insulator's conduction edge over the channel's valence edge is 0.53 eV above one group's measured value, and the barrier for holes is 0.34 eV above one group's measured value. This design may miss by another amount.", "quench_ps": 13.8, "partly_crystallised": false, "strongest_bragg_peak_of_the_cations": 0.237, "barriers_ev": {"electrons": 1.033, "holes": 0.566}, "r2scan_gap_at_one_k_point_ev": 2.31, "largest_force_left_ev_angstrom": 0.268, "structure_from_learned_potential": {"lattice_angstrom": [[9.567, 5.524, 0.0], [-9.567, 5.524, 0.0], [0.0, 0.0, 45.706]], "sites_fractional": [["Ga", 0.0008, 0.5047, 0.6141], ["Ga", 0.1673, 0.8348, 0.6147], ["Ga", 0.0007, 0.0089, 0.6146], ["Ga", 0.1678, 0.3396, 0.6134], ["Ga", 0.3301, 0.6687, 0.6115], ["Ga", 0.3314, 0.1726, 0.615], ["Ga", 0.4984, 0.5055, 0.6119], ["Ga", 0.6734, 0.8375, 0.6142], ["Ga", 0.5031, 0.0052, 0.6076], ["Ga", 0.6638, 0.3364, 0.6129], ["Ga", 0.831, 0.6662, 0.614], ["Ga", 0.8268, 0.1645, 0.613], ["N", 0.1649, 0.6701, 0.5982], ["N", 0.3342, 0.0053, 0.6009], ["N", 0.1664, 0.1713, 0.5994], ["N", 0.3317, 0.5036, 0.5981], ["N", 0.5037, 0.837, 0.6007], ["N", 0.4965, 0.3366, 0.5998], ["N", 0.6675, 0.67, 0.5987], ["N", 0.8345, 0.0023, 0.5987], ["N", 0.666, 0.1719, 0.5978], ["N", 0.8328, 0.5006, 0.5999], ["N", 0.0, 0.8382, 0.6021], ["N", 0.9963, 0.3339, 0.6012], ["Ga", 0.1658, 0.6668, 0.5565], ["Ga", 0.3317, 0.0007, 0.5569], ["Ga", 0.1663, 0.1672, 0.5572], ["Ga", 0.3329, 0.4997, 0.5562], ["Ga", 0.5011, 0.8325, 0.5566], ["Ga", 0.4991, 0.3335, 0.5571], ["Ga", 0.6671, 0.6671, 0.5567], ["Ga", 0.8339, 0.9999, 0.5568], ["Ga", 0.6681, 0.1685, 0.5556], ["Ga", 0.8336, 0.5003, 0.5572], ["Ga", 0.9997, 0.8341, 0.5581], ["Ga", 0.9999, 0.3336, 0.5576], ["N", 0.0, 0.5, 0.543], ["N", 0.1667, 0.8333, 0.543], ["N", 0.0, 0.0, 0.543], ["N", 0.1667, 0.3333, 0.543], ["N", 0.3333, 0.6667, 0.543], ["N", 0.3333, 0.1667, 0.543], ["N", 0.5, 0.5, 0.543], ["N", 0.6667, 0.8333, 0.543], ["N", 0.5, 0.0, 0.543], ["N", 0.6667, 0.3333, 0.543], ["N", 0.8333, 0.6667, 0.543], ["N", 0.8333, 0.1667, 0.543], ["Ga", 0.0, 0.5, 0.5002], ["Ga", 0.1667, 0.8333, 0.5002], ["Ga", 0.0, 0.0, 0.5002], ["Ga", 0.1667, 0.3333, 0.5002], ["Ga", 0.3333, 0.6667, 0.5002], ["Ga", 0.3333, 0.1667, 0.5002], ["Ga", 0.5, 0.5, 0.5002], ["Ga", 0.6667, 0.8333, 0.5002], ["Ga", 0.5, 0.0, 0.5002], ["Ga", 0.6667, 0.3333, 0.5002], ["Ga", 0.8333, 0.6667, 0.5002], ["Ga", 0.8333, 0.1667, 0.5002], ["N", 0.1667, 0.6667, 0.4862], ["N", 0.3333, 1.0, 0.4862], ["N", 0.1667, 0.1667, 0.4862], ["N", 0.3333, 0.5, 0.4862], ["N", 0.5, 0.8333, 0.4862], ["N", 0.5, 0.3333, 0.4862], ["N", 0.6667, 0.6667, 0.4862], ["N", 0.8333, 1.0, 0.4862], ["N", 0.6667, 0.1667, 0.4862], ["N", 0.8333, 0.5, 0.4862], ["N", 0.0, 0.8333, 0.4862], ["N", 1.0, 0.3333, 0.4862], ["Ga", 0.1667, 0.6667, 0.4434], ["Ga", 0.3333, 1.0, 0.4434], ["Ga", 0.1667, 0.1667, 0.4434], ["Ga", 0.3333, 0.5, 0.4434], ["Ga", 0.5, 0.8333, 0.4434], ["Ga", 0.5, 0.3333, 0.4434], ["Ga", 0.6667, 0.6667, 0.4434], ["Ga", 0.8333, 1.0, 0.4434], ["Ga", 0.6667, 0.1667, 0.4434], ["Ga", 0.8333, 0.5, 0.4434], ["Ga", 0.0, 0.8333, 0.4434], ["Ga", 1.0, 0.3333, 0.4434], ["N", 0.0, 0.5, 0.4294], ["N", 0.1667, 0.8333, 0.4294], ["N", 0.0, 0.0, 0.4294], ["N", 0.1667, 0.3333, 0.4294], ["N", 0.3333, 0.6667, 0.4294], ["N", 0.3333, 0.1667, 0.4294], ["N", 0.5, 0.5, 0.4294], ["N", 0.6667, 0.8333, 0.4294], ["N", 0.5, 0.0, 0.4294], ["N", 0.6667, 0.3333, 0.4294], ["N", 0.8333, 0.6667, 0.4294], ["N", 0.8333, 0.1667, 0.4294], ["Ga", 0.0, 0.5, 0.3866], ["Ga", 0.1667, 0.8333, 0.3866], ["Ga", 0.0, 0.0, 0.3866], ["Ga", 0.1667, 0.3333, 0.3866], ["Ga", 0.3333, 0.6667, 0.3866], ["Ga", 0.3333, 0.1667, 0.3866], ["Ga", 0.5, 0.5, 0.3866], ["Ga", 0.6667, 0.8333, 0.3866], ["Ga", 0.5, 0.0, 0.3866], ["Ga", 0.6667, 0.3333, 0.3866], ["Ga", 0.8333, 0.6667, 0.3866], ["Ga", 0.8333, 0.1667, 0.3866], ["N", 0.1667, 0.6667, 0.3726], ["N", 0.3333, 1.0, 0.3726], ["N", 0.1667, 0.1667, 0.3726], ["N", 0.3333, 0.5, 0.3726], ["N", 0.5, 0.8333, 0.3726], ["N", 0.5, 0.3333, 0.3726], ["N", 0.6667, 0.6667, 0.3726], ["N", 0.8333, 1.0, 0.3726], ["N", 0.6667, 0.1667, 0.3726], ["N", 0.8333, 0.5, 0.3726], ["N", 0.0, 0.8333, 0.3726], ["N", 1.0, 0.3333, 0.3726], ["H", 0.3333, 1.0, 0.3503], ["H", 0.1667, 0.1667, 0.3503], ["H", 0.3333, 0.5, 0.3503], ["H", 0.5, 0.8333, 0.3503], ["H", 0.6667, 0.6667, 0.3503], ["H", 0.6667, 0.1667, 0.3503], ["H", 0.8333, 0.5, 0.3503], ["H", 0.0, 0.8333, 0.3503], ["H", 1.0, 0.3333, 0.3503], ["Ga", 0.9976, 0.4958, 0.0012], ["Ga", 0.1631, 0.8271, 0.9998], ["Ga", 0.9983, 0.9944, 0.9991], ["Ga", 0.1654, 0.3305, 0.9998], ["Ga", 0.3343, 0.6659, 0.0001], ["Ga", 0.3312, 0.1599, 0.0025], ["Ga", 0.4986, 0.495, 0.9998], ["Ga", 0.6637, 0.8298, 0.9982], ["Ga", 0.4969, 0.9977, 0.0031], ["Ga", 0.6636, 0.3284, 0.003], ["Ga", 0.8303, 0.6607, 0.0016], ["Ga", 0.8316, 0.1633, 0.9993], ["N", 0.1648, 0.6613, 0.0141], ["N", 0.3269, 0.9915, 0.0155], ["N", 0.1633, 0.1623, 0.0136], ["N", 0.3331, 0.4974, 0.0134], ["N", 0.5005, 0.8304, 0.015], ["N", 0.4985, 0.3307, 0.0155], ["N", 0.6634, 0.664, 0.0134], ["N", 0.8316, 0.9968, 0.0126], ["N", 0.6673, 0.1638, 0.0152], ["N", 0.8313, 0.4954, 0.0152], ["N", 0.9975, 0.8296, 0.0147], ["N", 0.9983, 0.3288, 0.0142], ["Ga", 0.1669, 0.6664, 0.0567], ["Ga", 0.332, 0.9983, 0.0575], ["Ga", 0.1656, 0.166, 0.0566], ["Ga", 0.3335, 0.4998, 0.0564], ["Ga", 0.5005, 0.8324, 0.057], ["Ga", 0.5, 0.3336, 0.0576], ["Ga", 0.666, 0.6668, 0.0564], ["Ga", 0.8329, 0.9993, 0.056], ["Ga", 0.6675, 0.1664, 0.0575], ["Ga", 0.8335, 0.4998, 0.0575], ["Ga", 0.0002, 0.8335, 0.0568], ["Ga", 0.9998, 0.3325, 0.0567], ["N", 0.0, 0.5, 0.0708], ["N", 0.1667, 0.8333, 0.0708], ["N", 0.0, 0.0, 0.0708], ["N", 0.1667, 0.3333, 0.0708], ["N", 0.3333, 0.6667, 0.0708], ["N", 0.3333, 0.1667, 0.0708], ["N", 0.5, 0.5, 0.0708], ["N", 0.6667, 0.8333, 0.0708], ["N", 0.5, 0.0, 0.0708], ["N", 0.6667, 0.3333, 0.0708], ["N", 0.8333, 0.6667, 0.0708], ["N", 0.8333, 0.1667, 0.0708], ["Ga", 0.0, 0.5, 0.1136], ["Ga", 0.1667, 0.8333, 0.1136], ["Ga", 0.0, 0.0, 0.1136], ["Ga", 0.1667, 0.3333, 0.1136], ["Ga", 0.3333, 0.6667, 0.1136], ["Ga", 0.3333, 0.1667, 0.1136], ["Ga", 0.5, 0.5, 0.1136], ["Ga", 0.6667, 0.8333, 0.1136], ["Ga", 0.5, 0.0, 0.1136], ["Ga", 0.6667, 0.3333, 0.1136], ["Ga", 0.8333, 0.6667, 0.1136], ["Ga", 0.8333, 0.1667, 0.1136], ["N", 0.1667, 0.6667, 0.1277], ["N", 0.3333, 1.0, 0.1277], ["N", 0.1667, 0.1667, 0.1277], ["N", 0.3333, 0.5, 0.1277], ["N", 0.5, 0.8333, 0.1277], ["N", 0.5, 0.3333, 0.1277], ["N", 0.6667, 0.6667, 0.1277], ["N", 0.8333, 1.0, 0.1277], ["N", 0.6667, 0.1667, 0.1277], ["N", 0.8333, 0.5, 0.1277], ["N", 0.0, 0.8333, 0.1277], ["N", 1.0, 0.3333, 0.1277], ["Ga", 0.1667, 0.6667, 0.1705], ["Ga", 0.3333, 1.0, 0.1705], ["Ga", 0.1667, 0.1667, 0.1705], ["Ga", 0.3333, 0.5, 0.1705], ["Ga", 0.5, 0.8333, 0.1705], ["Ga", 0.5, 0.3333, 0.1705], ["Ga", 0.6667, 0.6667, 0.1705], ["Ga", 0.8333, 1.0, 0.1705], ["Ga", 0.6667, 0.1667, 0.1705], ["Ga", 0.8333, 0.5, 0.1705], ["Ga", 0.0, 0.8333, 0.1705], ["Ga", 1.0, 0.3333, 0.1705], ["N", 0.0, 0.5, 0.1845], ["N", 0.1667, 0.8333, 0.1845], ["N", 0.0, 0.0, 0.1845], ["N", 0.1667, 0.3333, 0.1845], ["N", 0.3333, 0.6667, 0.1845], ["N", 0.3333, 0.1667, 0.1845], ["N", 0.5, 0.5, 0.1845], ["N", 0.6667, 0.8333, 0.1845], ["N", 0.5, 0.0, 0.1845], ["N", 0.6667, 0.3333, 0.1845], ["N", 0.8333, 0.6667, 0.1845], ["N", 0.8333, 0.1667, 0.1845], ["Ga", 0.0, 0.5, 0.2273], ["Ga", 0.1667, 0.8333, 0.2273], ["Ga", 0.0, 0.0, 0.2273], ["Ga", 0.1667, 0.3333, 0.2273], ["Ga", 0.3333, 0.6667, 0.2273], ["Ga", 0.3333, 0.1667, 0.2273], ["Ga", 0.5, 0.5, 0.2273], ["Ga", 0.6667, 0.8333, 0.2273], ["Ga", 0.5, 0.0, 0.2273], ["Ga", 0.6667, 0.3333, 0.2273], ["Ga", 0.8333, 0.6667, 0.2273], ["Ga", 0.8333, 0.1667, 0.2273], ["N", 0.1667, 0.6667, 0.2413], ["N", 0.3333, 1.0, 0.2413], ["N", 0.1667, 0.1667, 0.2413], ["N", 0.3333, 0.5, 0.2413], ["N", 0.5, 0.8333, 0.2413], ["N", 0.5, 0.3333, 0.2413], ["N", 0.6667, 0.6667, 0.2413], ["N", 0.8333, 1.0, 0.2413], ["N", 0.6667, 0.1667, 0.2413], ["N", 0.8333, 0.5, 0.2413], ["N", 0.0, 0.8333, 0.2413], ["N", 1.0, 0.3333, 0.2413], ["H", 0.3333, 1.0, 0.2636], ["H", 0.1667, 0.1667, 0.2636], ["H", 0.3333, 0.5, 0.2636], ["H", 0.5, 0.8333, 0.2636], ["H", 0.6667, 0.6667, 0.2636], ["H", 0.6667, 0.1667, 0.2636], ["H", 0.8333, 0.5, 0.2636], ["H", 0.0, 0.8333, 0.2636], ["H", 1.0, 0.3333, 0.2636], ["O", 0.7526, 0.0976, 0.6494], ["Ti", 0.18, 0.2034, 0.6751], ["O", 0.7869, 0.731, 0.7063], ["O", 0.5089, 0.8017, 0.7993], ["O", 0.7711, 0.931, 0.8177], ["O", 0.8917, 0.1863, 0.8573], ["O", 0.5651, 0.5524, 0.7499], ["Ti", 0.8208, 0.33, 0.9439], ["O", 0.4338, 0.4415, 0.87], ["Ti", 0.3427, 0.5384, 0.6757], ["O", 0.1212, 0.1073, 0.71], ["O", 0.6465, 0.8323, 0.9574], ["Ti", 0.2127, 0.327, 0.9236], ["O", 0.3114, 0.8653, 0.8605], ["O", 0.127, 0.7977, 0.9603], ["O", 0.8244, 0.4153, 0.7047], ["O", 0.6215, 0.9782, 0.9121], ["Ti", 0.9333, 0.7807, 0.8785], ["O", 0.8027, 0.84, 0.7655], ["Ti", 0.5977, 0.742, 0.8284], ["Ti", 0.4916, 0.3081, 0.944], ["O", 0.0708, 0.9489, 0.7754], ["O", 0.5043, 0.6652, 0.6988], ["La", 0.1613, 0.6356, 0.9259], ["O", 0.8314, 0.7936, 0.9149], ["Ti", 0.6868, 0.5624, 0.777], ["O", 0.2741, 0.4824, 0.7802], ["O", 0.4969, 0.5417, 0.6515], ["O", 0.7057, 0.1717, 0.811], ["O", 0.3652, 0.1627, 0.9638], ["O", 0.1965, 0.7087, 0.8066], ["Ti", 0.4329, 0.2585, 0.8786], ["O", 0.9445, 0.2212, 0.6937], ["O", 0.0124, 0.3729, 0.8058], ["O", 0.4533, 0.1121, 0.8956], ["O", 0.769, 0.9582, 0.7094], ["O", 0.0332, 0.6853, 0.7071], ["O", 0.7155, 0.8347, 0.6539], ["O", 0.3695, 0.8144, 0.9119], ["O", 0.3834, 0.8803, 0.7061], ["Ti", 0.3073, 0.4947, 0.8638], ["Ti", 0.4492, 0.0559, 0.7238], ["Ti", 0.5021, 0.8653, 0.9434], ["O", 0.9759, 0.4756, 0.9604], ["O", 0.139, 0.5575, 0.8635], ["O", 0.3844, 0.6142, 0.8328], ["Ti", 0.1764, 0.0997, 0.7465], ["O", 0.2583, 0.1532, 0.8618], ["La", 0.6009, 0.609, 0.908], ["O", 0.0674, 0.2023, 0.9025], ["O", 0.4989, 0.9971, 0.9635], ["O", 0.2909, 0.1647, 0.6545], ["O", 0.6242, 0.2915, 0.6511], ["O", 0.346, 0.6912, 0.9603], ["Ti", 0.661, 0.2215, 0.7778], ["Ti", 0.3977, 0.741, 0.7227], ["O", 0.8563, 0.6166, 0.7532], ["O", 0.255, 0.9897, 0.737], ["Ti", 0.7006, 0.8086, 0.7331], ["Ti", 0.9963, 0.3765, 0.8452], ["O", 0.6005, 0.3896, 0.9079], ["Ti", 0.1635, 0.7251, 0.8456], ["O", 0.1621, 0.3343, 0.9599], ["O", 0.4558, 0.2258, 0.7103], ["O", 0.0239, 0.766, 0.8459], ["O", 0.7919, 0.2259, 0.7538], ["O", 0.6502, 0.3839, 0.7802], ["O", 0.9855, 0.9655, 0.9587], ["La", 0.8467, 0.0147, 0.9196], ["O", 0.7875, 0.6275, 0.6531], ["Ti", 0.8443, 0.5992, 0.7134], ["O", 0.6323, 0.474, 0.7007], ["Ti", 0.0886, 0.1361, 0.8597], ["O", 0.5035, 0.0802, 0.7615], ["O", 0.199, 0.3636, 0.6536], ["O", 0.6556, 0.6298, 0.8106], ["O", 0.7749, 0.6002, 0.8752], ["O", 0.323, 0.3779, 0.6998], ["O", 0.2406, 0.5897, 0.7009], ["Ti", 0.3367, 0.6681, 0.7942], ["O", 0.3295, 0.2702, 0.7536], ["O", 0.049, 0.4157, 0.7418], ["O", 0.9594, 0.9611, 0.8745], ["O", 0.0425, 0.0852, 0.8217], ["O", 0.6646, 0.3216, 0.9615], ["Ti", 0.9705, 0.8004, 0.9434], ["O", 0.5532, 0.8219, 0.7447], ["Ti", 0.7399, 0.0643, 0.835], ["Ti", 0.4694, 0.9638, 0.886], ["O", 0.04, 0.7593, 0.9066], ["O", 0.5055, 0.4672, 0.9594], ["O", 0.2825, 0.5035, 0.9063], ["O", 0.0035, 0.0665, 0.6542], ["O", 0.0208, 0.5333, 0.6538], ["Ti", 0.4514, 0.387, 0.7256], ["O", 0.586, 0.9764, 0.8551], ["O", 0.6172, 0.7413, 0.8668], ["O", 0.8698, 0.4323, 0.8484], ["O", 0.6253, 0.1457, 0.7047], ["O", 0.832, 0.1792, 0.958], ["Ti", 0.8416, 0.0479, 0.6751], ["O", 0.8357, 0.3635, 0.9059], ["O", 0.8336, 0.654, 0.9616], ["O", 0.0339, 0.1571, 0.7662], ["O", 0.5848, 0.3103, 0.8545], ["O", 0.3122, 0.658, 0.6512], ["O", 0.2898, 0.7106, 0.7558], ["La", 0.1176, 0.7702, 0.7594], ["Ti", 0.6677, 0.6653, 0.6721], ["Ti", 0.1498, 0.6716, 0.6748], ["O", 0.345, 0.2779, 0.9165], ["Ti", 0.6336, 0.3039, 0.6893], ["O", 0.1585, 0.3379, 0.8509], ["Ti", 0.8924, 0.3046, 0.7209], ["Ti", 0.943, 0.9948, 0.7895], ["O", 0.1872, 0.8231, 0.6539], ["Ti", 0.0985, 0.3529, 0.774], ["Ti", 0.7406, 0.4191, 0.8756]]}, "structure_after_r2scan": {"lattice_angstrom": [[9.567, 5.524, 0.0], [-9.567, 5.524, 0.0], [0.0, 0.0, 45.706]], "sites_fractional": [["Ga", 0.0032, 0.5037, 0.6149], ["Ga", 0.1688, 0.8327, 0.6153], ["Ga", 0.0029, 0.0075, 0.6141], ["Ga", 0.1704, 0.3376, 0.6134], ["Ga", 0.332, 0.6674, 0.6129], ["Ga", 0.3337, 0.1703, 0.6147], ["Ga", 0.5007, 0.5048, 0.6125], ["Ga", 0.675, 0.8363, 0.6142], ["Ga", 0.504, 0.0041, 0.6083], ["Ga", 0.666, 0.3348, 0.6142], ["Ga", 0.8324, 0.6646, 0.6145], ["Ga", 0.8305, 0.1653, 0.6129], ["N", 0.1674, 0.6688, 0.5987], ["N", 0.3349, 0.0026, 0.6006], ["N", 0.1691, 0.1702, 0.5991], ["N", 0.3343, 0.5032, 0.5984], ["N", 0.5049, 0.836, 0.6009], ["N", 0.4997, 0.3359, 0.6003], ["N", 0.6694, 0.669, 0.5988], ["N", 0.8361, 0.0018, 0.5988], ["N", 0.6676, 0.1704, 0.5984], ["N", 0.8345, 0.4992, 0.6004], ["N", 0.0017, 0.8364, 0.6021], ["N", 0.9998, 0.3341, 0.601], ["Ga", 0.1662, 0.6667, 0.557], ["Ga", 0.3319, 0.0002, 0.557], ["Ga", 0.1667, 0.1672, 0.5571], ["Ga", 0.3333, 0.5, 0.5566], ["Ga", 0.5009, 0.8323, 0.557], ["Ga", 0.4998, 0.3336, 0.5575], ["Ga", 0.6673, 0.667, 0.5569], ["Ga", 0.834, 0.9999, 0.5568], ["Ga", 0.668, 0.1685, 0.556], ["Ga", 0.8338, 0.5001, 0.5576], ["Ga", 0.9999, 0.8337, 0.5582], ["Ga", 0.0004, 0.334, 0.5577], ["N", 0.0, 0.5, 0.543], ["N", 0.1667, 0.8333, 0.543], ["N", 0.0, 0.0, 0.543], ["N", 0.1667, 0.3333, 0.543], ["N", 0.3333, 0.6667, 0.543], ["N", 0.3333, 0.1667, 0.543], ["N", 0.5, 0.5, 0.543], ["N", 0.6667, 0.8333, 0.543], ["N", 0.5, 0.0, 0.543], ["N", 0.6667, 0.3333, 0.543], ["N", 0.8333, 0.6667, 0.543], ["N", 0.8333, 0.1667, 0.543], ["Ga", 0.0, 0.5, 0.5002], ["Ga", 0.1667, 0.8333, 0.5002], ["Ga", 0.0, 0.0, 0.5002], ["Ga", 0.1667, 0.3333, 0.5002], ["Ga", 0.3333, 0.6667, 0.5002], ["Ga", 0.3333, 0.1667, 0.5002], ["Ga", 0.5, 0.5, 0.5002], ["Ga", 0.6667, 0.8333, 0.5002], ["Ga", 0.5, 0.0, 0.5002], ["Ga", 0.6667, 0.3333, 0.5002], ["Ga", 0.8333, 0.6667, 0.5002], ["Ga", 0.8333, 0.1667, 0.5002], ["N", 0.1667, 0.6667, 0.4862], ["N", 0.3333, 1.0, 0.4862], ["N", 0.1667, 0.1667, 0.4862], ["N", 0.3333, 0.5, 0.4862], ["N", 0.5, 0.8333, 0.4862], ["N", 0.5, 0.3333, 0.4862], ["N", 0.6667, 0.6667, 0.4862], ["N", 0.8333, 1.0, 0.4862], ["N", 0.6667, 0.1667, 0.4862], ["N", 0.8333, 0.5, 0.4862], ["N", 0.0, 0.8333, 0.4862], ["N", 1.0, 0.3333, 0.4862], ["Ga", 0.1667, 0.6667, 0.4434], ["Ga", 0.3333, 1.0, 0.4434], ["Ga", 0.1667, 0.1667, 0.4434], ["Ga", 0.3333, 0.5, 0.4434], ["Ga", 0.5, 0.8333, 0.4434], ["Ga", 0.5, 0.3333, 0.4434], ["Ga", 0.6667, 0.6667, 0.4434], ["Ga", 0.8333, 1.0, 0.4434], ["Ga", 0.6667, 0.1667, 0.4434], ["Ga", 0.8333, 0.5, 0.4434], ["Ga", 0.0, 0.8333, 0.4434], ["Ga", 1.0, 0.3333, 0.4434], ["N", 0.0, 0.5, 0.4294], ["N", 0.1667, 0.8333, 0.4294], ["N", 0.0, 0.0, 0.4294], ["N", 0.1667, 0.3333, 0.4294], ["N", 0.3333, 0.6667, 0.4294], ["N", 0.3333, 0.1667, 0.4294], ["N", 0.5, 0.5, 0.4294], ["N", 0.6667, 0.8333, 0.4294], ["N", 0.5, 0.0, 0.4294], ["N", 0.6667, 0.3333, 0.4294], ["N", 0.8333, 0.6667, 0.4294], ["N", 0.8333, 0.1667, 0.4294], ["Ga", 0.0, 0.5, 0.3866], ["Ga", 0.1667, 0.8333, 0.3866], ["Ga", 0.0, 0.0, 0.3866], ["Ga", 0.1667, 0.3333, 0.3866], ["Ga", 0.3333, 0.6667, 0.3866], ["Ga", 0.3333, 0.1667, 0.3866], ["Ga", 0.5, 0.5, 0.3866], ["Ga", 0.6667, 0.8333, 0.3866], ["Ga", 0.5, 0.0, 0.3866], ["Ga", 0.6667, 0.3333, 0.3866], ["Ga", 0.8333, 0.6667, 0.3866], ["Ga", 0.8333, 0.1667, 0.3866], ["N", 0.1667, 0.6667, 0.3726], ["N", 0.3333, 1.0, 0.3726], ["N", 0.1667, 0.1667, 0.3726], ["N", 0.3333, 0.5, 0.3726], ["N", 0.5, 0.8333, 0.3726], ["N", 0.5, 0.3333, 0.3726], ["N", 0.6667, 0.6667, 0.3726], ["N", 0.8333, 1.0, 0.3726], ["N", 0.6667, 0.1667, 0.3726], ["N", 0.8333, 0.5, 0.3726], ["N", 0.0, 0.8333, 0.3726], ["N", 1.0, 0.3333, 0.3726], ["H", 0.3333, 1.0, 0.3503], ["H", 0.1667, 0.1667, 0.3503], ["H", 0.3333, 0.5, 0.3503], ["H", 0.5, 0.8333, 0.3503], ["H", 0.6667, 0.6667, 0.3503], ["H", 0.6667, 0.1667, 0.3503], ["H", 0.8333, 0.5, 0.3503], ["H", 0.0, 0.8333, 0.3503], ["H", 1.0, 0.3333, 0.3503], ["Ga", 0.9994, 0.4986, 0.0012], ["Ga", 0.1633, 0.8292, 0.9997], ["Ga", 0.9997, 0.9976, 0.9994], ["Ga", 0.1657, 0.3312, 0.9995], ["Ga", 0.3349, 0.6689, 0.9995], ["Ga", 0.3324, 0.1619, 0.0023], ["Ga", 0.4989, 0.4968, 0.9995], ["Ga", 0.664, 0.8315, 0.9976], ["Ga", 0.4981, 0.9996, 0.0025], ["Ga", 0.6643, 0.3311, 0.003], ["Ga", 0.831, 0.6638, 0.9999], ["Ga", 0.8322, 0.1662, 0.9997], ["N", 0.166, 0.664, 0.014], ["N", 0.3284, 0.9934, 0.0152], ["N", 0.1651, 0.1644, 0.0138], ["N", 0.3332, 0.4994, 0.0129], ["N", 0.5016, 0.8324, 0.0147], ["N", 0.4992, 0.333, 0.0155], ["N", 0.6643, 0.6657, 0.0129], ["N", 0.8318, 0.9987, 0.0124], ["N", 0.6676, 0.1661, 0.0151], ["N", 0.8327, 0.4994, 0.0146], ["N", 0.9973, 0.8311, 0.0144], ["N", 0.9996, 0.3313, 0.0141], ["Ga", 0.1671, 0.6668, 0.0566], ["Ga", 0.3322, 0.9985, 0.0573], ["Ga", 0.1659, 0.1662, 0.0566], ["Ga", 0.3334, 0.5002, 0.0561], ["Ga", 0.5006, 0.8327, 0.0568], ["Ga", 0.4999, 0.3339, 0.0575], ["Ga", 0.6663, 0.667, 0.056], ["Ga", 0.8327, 0.9994, 0.0559], ["Ga", 0.6672, 0.1665, 0.0574], ["Ga", 0.8337, 0.5008, 0.0571], ["Ga", 0.9999, 0.8332, 0.0566], ["Ga", 0.0, 0.3329, 0.0567], ["N", 0.0, 0.5, 0.0708], ["N", 0.1667, 0.8333, 0.0708], ["N", 0.0, 0.0, 0.0708], ["N", 0.1667, 0.3333, 0.0708], ["N", 0.3333, 0.6667, 0.0708], ["N", 0.3333, 0.1667, 0.0708], ["N", 0.5, 0.5, 0.0708], ["N", 0.6667, 0.8333, 0.0708], ["N", 0.5, 0.0, 0.0708], ["N", 0.6667, 0.3333, 0.0708], ["N", 0.8333, 0.6667, 0.0708], ["N", 0.8333, 0.1667, 0.0708], ["Ga", 0.0, 0.5, 0.1136], ["Ga", 0.1667, 0.8333, 0.1136], ["Ga", 0.0, 0.0, 0.1136], ["Ga", 0.1667, 0.3333, 0.1136], ["Ga", 0.3333, 0.6667, 0.1136], ["Ga", 0.3333, 0.1667, 0.1136], ["Ga", 0.5, 0.5, 0.1136], ["Ga", 0.6667, 0.8333, 0.1136], ["Ga", 0.5, 0.0, 0.1136], ["Ga", 0.6667, 0.3333, 0.1136], ["Ga", 0.8333, 0.6667, 0.1136], ["Ga", 0.8333, 0.1667, 0.1136], ["N", 0.1667, 0.6667, 0.1277], ["N", 0.3333, 1.0, 0.1277], ["N", 0.1667, 0.1667, 0.1277], ["N", 0.3333, 0.5, 0.1277], ["N", 0.5, 0.8333, 0.1277], ["N", 0.5, 0.3333, 0.1277], ["N", 0.6667, 0.6667, 0.1277], ["N", 0.8333, 1.0, 0.1277], ["N", 0.6667, 0.1667, 0.1277], ["N", 0.8333, 0.5, 0.1277], ["N", 0.0, 0.8333, 0.1277], ["N", 1.0, 0.3333, 0.1277], ["Ga", 0.1667, 0.6667, 0.1705], ["Ga", 0.3333, 1.0, 0.1705], ["Ga", 0.1667, 0.1667, 0.1705], ["Ga", 0.3333, 0.5, 0.1705], ["Ga", 0.5, 0.8333, 0.1705], ["Ga", 0.5, 0.3333, 0.1705], ["Ga", 0.6667, 0.6667, 0.1705], ["Ga", 0.8333, 1.0, 0.1705], ["Ga", 0.6667, 0.1667, 0.1705], ["Ga", 0.8333, 0.5, 0.1705], ["Ga", 0.0, 0.8333, 0.1705], ["Ga", 1.0, 0.3333, 0.1705], ["N", 0.0, 0.5, 0.1845], ["N", 0.1667, 0.8333, 0.1845], ["N", 0.0, 0.0, 0.1845], ["N", 0.1667, 0.3333, 0.1845], ["N", 0.3333, 0.6667, 0.1845], ["N", 0.3333, 0.1667, 0.1845], ["N", 0.5, 0.5, 0.1845], ["N", 0.6667, 0.8333, 0.1845], ["N", 0.5, 0.0, 0.1845], ["N", 0.6667, 0.3333, 0.1845], ["N", 0.8333, 0.6667, 0.1845], ["N", 0.8333, 0.1667, 0.1845], ["Ga", 0.0, 0.5, 0.2273], ["Ga", 0.1667, 0.8333, 0.2273], ["Ga", 0.0, 0.0, 0.2273], ["Ga", 0.1667, 0.3333, 0.2273], ["Ga", 0.3333, 0.6667, 0.2273], ["Ga", 0.3333, 0.1667, 0.2273], ["Ga", 0.5, 0.5, 0.2273], ["Ga", 0.6667, 0.8333, 0.2273], ["Ga", 0.5, 0.0, 0.2273], ["Ga", 0.6667, 0.3333, 0.2273], ["Ga", 0.8333, 0.6667, 0.2273], ["Ga", 0.8333, 0.1667, 0.2273], ["N", 0.1667, 0.6667, 0.2413], ["N", 0.3333, 1.0, 0.2413], ["N", 0.1667, 0.1667, 0.2413], ["N", 0.3333, 0.5, 0.2413], ["N", 0.5, 0.8333, 0.2413], ["N", 0.5, 0.3333, 0.2413], ["N", 0.6667, 0.6667, 0.2413], ["N", 0.8333, 1.0, 0.2413], ["N", 0.6667, 0.1667, 0.2413], ["N", 0.8333, 0.5, 0.2413], ["N", 0.0, 0.8333, 0.2413], ["N", 1.0, 0.3333, 0.2413], ["H", 0.3333, 1.0, 0.2636], ["H", 0.1667, 0.1667, 0.2636], ["H", 0.3333, 0.5, 0.2636], ["H", 0.5, 0.8333, 0.2636], ["H", 0.6667, 0.6667, 0.2636], ["H", 0.6667, 0.1667, 0.2636], ["H", 0.8333, 0.5, 0.2636], ["H", 0.0, 0.8333, 0.2636], ["H", 1.0, 0.3333, 0.2636], ["O", 0.7736, 0.1133, 0.6506], ["Ti", 0.1907, 0.1947, 0.6755], ["O", 0.774, 0.7096, 0.7082], ["O", 0.5226, 0.7306, 0.7914], ["O", 0.7786, 0.9071, 0.8185], ["O", 0.9017, 0.1891, 0.8598], ["O", 0.5576, 0.5124, 0.7531], ["Ti", 0.8237, 0.3371, 0.9444], ["O", 0.4408, 0.4524, 0.8723], ["Ti", 0.3393, 0.5218, 0.6759], ["O", 0.1299, 0.0864, 0.7082], ["O", 0.6476, 0.8334, 0.9566], ["Ti", 0.2165, 0.3256, 0.9232], ["O", 0.3279, 0.879, 0.8576], ["O", 0.1275, 0.8035, 0.9602], ["O", 0.8275, 0.391, 0.7079], ["O", 0.6273, 0.9839, 0.9114], ["Ti", 0.9502, 0.7915, 0.8766], ["O", 0.8014, 0.8528, 0.7631], ["Ti", 0.6154, 0.7218, 0.8275], ["Ti", 0.4921, 0.3101, 0.9437], ["O", 0.067, 0.9283, 0.7787], ["O", 0.5028, 0.65, 0.7008], ["La", 0.1633, 0.6453, 0.9249], ["O", 0.853, 0.8223, 0.9124], ["Ti", 0.6858, 0.5224, 0.7782], ["O", 0.2721, 0.4405, 0.7901], ["O", 0.5022, 0.5389, 0.652], ["O", 0.7303, 0.1426, 0.8066], ["O", 0.3676, 0.1644, 0.9637], ["O", 0.2145, 0.7056, 0.8059], ["Ti", 0.4354, 0.2656, 0.8771], ["O", 0.9734, 0.2222, 0.6952], ["O", 0.0135, 0.3775, 0.8093], ["O", 0.4605, 0.1172, 0.8923], ["O", 0.785, 0.9554, 0.7076], ["O", 0.0271, 0.6648, 0.7078], ["O", 0.7141, 0.8331, 0.6537], ["O", 0.376, 0.8198, 0.91], ["O", 0.3375, 0.8342, 0.7072], ["Ti", 0.3188, 0.5115, 0.8667], ["Ti", 0.4396, 0.0226, 0.723], ["Ti", 0.5048, 0.8691, 0.9423], ["O", 0.9803, 0.4832, 0.9603], ["O", 0.1433, 0.5694, 0.8657], ["O", 0.3998, 0.6398, 0.8369], ["Ti", 0.1716, 0.0803, 0.7461], ["O", 0.2645, 0.1713, 0.858], ["La", 0.6261, 0.6223, 0.9103], ["O", 0.0753, 0.1999, 0.901], ["O", 0.5061, 0.002, 0.963], ["O", 0.3002, 0.1566, 0.6542], ["O", 0.6344, 0.2908, 0.6526], ["O", 0.3458, 0.6988, 0.9599], ["Ti", 0.6682, 0.1863, 0.7746], ["Ti", 0.39, 0.716, 0.723], ["O", 0.8541, 0.6001, 0.7544], ["O", 0.2506, 0.9679, 0.7397], ["Ti", 0.6964, 0.8108, 0.7311], ["Ti", 0.9998, 0.3818, 0.8482], ["O", 0.6051, 0.3908, 0.9082], ["Ti", 0.1808, 0.7303, 0.844], ["O", 0.159, 0.321, 0.9595], ["O", 0.4614, 0.2037, 0.713], ["O", 0.034, 0.7603, 0.8449], ["O", 0.7902, 0.1909, 0.7477], ["O", 0.6583, 0.3468, 0.7792], ["O", 0.9913, 0.9769, 0.9589], ["La", 0.8527, 0.0329, 0.9207], ["O", 0.7918, 0.6297, 0.6536], ["Ti", 0.8378, 0.578, 0.7145], ["O", 0.6359, 0.4481, 0.7028], ["Ti", 0.0924, 0.1511, 0.8566], ["O", 0.5045, 0.0505, 0.7603], ["O", 0.2049, 0.3557, 0.6532], ["O", 0.6762, 0.6061, 0.8118], ["O", 0.7946, 0.606, 0.8785], ["O", 0.3307, 0.3626, 0.699], ["O", 0.2295, 0.5599, 0.7007], ["Ti", 0.3417, 0.6328, 0.7953], ["O", 0.3219, 0.2473, 0.7534], ["O", 0.0613, 0.3886, 0.7512], ["O", 0.9783, 0.9675, 0.8657], ["O", 0.0366, 0.1389, 0.816], ["O", 0.6677, 0.3288, 0.9618], ["Ti", 0.9791, 0.8169, 0.9424], ["O", 0.5539, 0.8438, 0.7387], ["Ti", 0.7636, 0.054, 0.8356], ["Ti", 0.479, 0.9694, 0.8838], ["O", 0.0578, 0.7831, 0.906], ["O", 0.5051, 0.4691, 0.959], ["O", 0.2801, 0.5051, 0.9084], ["O", 0.0114, 0.0623, 0.6535], ["O", 0.0263, 0.5289, 0.6545], ["Ti", 0.4545, 0.3635, 0.726], ["O", 0.6056, 0.9812, 0.8541], ["O", 0.6369, 0.7356, 0.8662], ["O", 0.8688, 0.4311, 0.8491], ["O", 0.597, 0.0974, 0.6998], ["O", 0.8336, 0.1853, 0.9585], ["Ti", 0.8611, 0.0575, 0.6751], ["O", 0.8431, 0.3661, 0.9062], ["O", 0.8329, 0.6689, 0.9593], ["O", 0.0293, 0.1287, 0.7621], ["O", 0.5888, 0.326, 0.8537], ["O", 0.319, 0.6543, 0.6525], ["O", 0.2899, 0.6657, 0.7569], ["La", 0.1242, 0.7486, 0.76], ["Ti", 0.6715, 0.6677, 0.6721], ["Ti", 0.155, 0.668, 0.6759], ["O", 0.3473, 0.2744, 0.9158], ["Ti", 0.6394, 0.2782, 0.6908], ["O", 0.1702, 0.3575, 0.853], ["Ti", 0.9288, 0.3068, 0.724], ["Ti", 0.9407, 0.9787, 0.7879], ["O", 0.1871, 0.8167, 0.6543], ["Ti", 0.096, 0.3093, 0.7846], ["Ti", 0.7439, 0.4217, 0.8764]]}, "definitions": "The barrier for holes is the channel's valence edge less the insulator's, and that for electrons is the insulator's conduction edge less the channel's. By our own rule, the glass's valence edge passes over one filled level for every 20 anions, which in oxides usually puts it 0.2 to 0.7 eV under the highest, and with nitrogen can put it further. Its conduction edge passes over up to as many empty levels that are spread over fewer than ten atoms.", "run_times": ["r²SCAN and HSE06 on the channel's crystal (4 atoms): 11 s on 16 vCPUs (Intel Xeon).", "melt, quench and vibrations of the glass with PET-MAD, 6 runs (103 atoms): 2,881 to 3,139 s each on 4 vCPUs (AMD EPYC).", "r²SCAN relaxation of the glass in the DFT code, 6 runs (103 atoms): 162 to 531 s each on 16 vCPUs (AMD EPYC, Intel Xeon).", "levels of the glass in the DFT code, once with HSE06 and twice with dielectric-dependent PBE0, 6 runs (103 atoms): 287 to 853 s each on 16 vCPUs (AMD EPYC, Intel Xeon).", "melt and quench of the insulator on the channel with PET-MAD, 10 runs (286 atoms): 755 to 1,679 s each on 16 vCPUs (AMD EPYC, Intel Xeon).", "r²SCAN relaxation of the stack in the DFT code, 10 runs (376 atoms): 482 to 861 s each on 16 vCPUs (AMD EPYC, Intel Xeon)."]}